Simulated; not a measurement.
{"formula": "BiRuSe", "space_group": "P2_1/c", "property": "Seebeck coefficient against doping and temperature", "of": {"carriers": "holes"}, "method": {"name": "Boltzmann equation at a constant relaxation time, on r²SCAN's bands with spin–orbit coupling", "program": "The DFT code and BoltzTraP2 26.3.1", "known_error": "In our tests on 18 doped crystals with gaps under 1 eV in r²SCAN, it missed 76 measured coefficients by 24 μV/K in the median, and nine in ten by under 100."}, "notes": ["BoltzTraP2 interpolated the bands from 508 k-points that symmetry leaves distinct, and misses further points near the edges by about 2 meV.", "The undoped values hang on the gap, and the coefficient above all on the assumption that electrons and holes have the same relaxation time. At 300 K they hold only for a perfect crystal, since a real one's defects can outnumber so few carriers.", "Each mass is that of one parabolic band with as many holes and the same conductivity or Seebeck coefficient. Those are of the holes alone, and count the undoped crystal's own among them.", "The values without an axis are for grains of all orientations side by side. In so low a symmetry the axes are the conductivity's principal ones, which are found anew at each doping and temperature.", "While one sign of carrier conducts, the coefficient depends on how the relaxation time changes with energy, and not on its length. The second set of values has scattering in proportion to the density of states, which in doped crystals missed measurements by more, nearly always falling short, and sometimes had the wrong sign.", "Doping only moves the Fermi level in the static crystal's bands, which is crude at 10²¹ per cm³. Phonon drag and polarons are left out, and whether the crystal can be so doped or so heated isn't calculated.", "The remaining notes are on the crystal's structure and ground state.", "Without spin–orbit coupling, the gap in r²SCAN of a compound of Pb, Bi or Po can be far wider than the real one, as it is in PbTe and Bi₂Te₃."], "caution": "Some of these results are doubtful; see the notes after them.", "structure": {"cell": {"a": 6.55, "b": 6.444, "c": 6.568, "beta": 113.34}, "sites": [["Bi", "4e", 0.145, 0.1375, 0.3749], ["Ru", "4e", 0.2966, 0.5123, 0.3024], ["Se", "4e", 0.3524, 0.6356, 0.6761]], "relaxed_in": "r²SCAN", "starting_structure": "a calculated one, made by putting other elements into a structure from the Materials Project or the Crystallography Open Database and relaxing it with the learned potential PET-OMat"}, "values": {"net_doping_per_cm3": [1e+18, 1e+19, 1e+20, 1e+21], "seebeck_coefficient_microvolt_per_K": {"300 K": [572, 376, 195, 83], "600 K": [6, 418, 303, 137], "900 K": [-136, -65, 280, 174]}, "seebeck_coefficient_with_scattering_by_density_of_states_microvolt_per_K": {"300 K": [486, 290, 116, -7], "600 K": [-201, 262, 208, 44], "900 K": [-235, -204, 123, 90]}, "seebeck_coefficient_by_axis_microvolt_per_K": {"best conducting": {"300 K": [551, 355, 174, 89], "600 K": [-96, 435, 289, 146], "900 K": [-196, -132, 263, 182]}, "second": {"300 K": [584, 388, 207, 86], "600 K": [-48, 400, 315, 139], "900 K": [-159, -91, 306, 177]}, "third": {"300 K": [591, 394, 209, 72], "600 K": [248, 419, 308, 125], "900 K": [25, 103, 274, 161]}}, "conductivity_over_relaxation_time_1e18_per_ohm_m_s": {"300 K": [0.038, 0.38, 3.6, 24], "600 K": [0.14, 0.28, 2.4, 18], "900 K": [1.1, 1.1, 1.9, 14]}, "conductivity_over_relaxation_time_by_axis_1e18_per_ohm_m_s": {"best conducting": {"300 K": [0.049, 0.48, 4.3, 26], "600 K": [0.16, 0.29, 2.6, 20], "900 K": [1.5, 1.4, 2.0, 15]}, "second": {"300 K": [0.034, 0.34, 3.3, 26], "600 K": [0.14, 0.29, 2.4, 19], "900 K": [1.2, 1.1, 1.8, 14]}, "third": {"300 K": [0.031, 0.31, 3.1, 21], "600 K": [0.1, 0.26, 2.2, 16], "900 K": [0.71, 0.72, 1.7, 12]}}, "undoped_seebeck_coefficient_microvolt_per_K": {"300 K": -8, "600 K": -110, "900 K": -144}, "undoped_seebeck_coefficient_with_scattering_by_density_of_states_microvolt_per_K": {"300 K": -240, "600 K": -274, "900 K": -238}, "undoped_seebeck_coefficient_by_axis_microvolt_per_K": {"best conducting": {"300 K": -85, "600 K": -204, "900 K": -202}, "second": {"300 K": -190, "600 K": -158, "900 K": -166}, "third": {"300 K": 402, "600 K": 144, "900 K": 16}}, "undoped_conductivity_over_relaxation_time_1e18_per_ohm_m_s": {"300 K": 0.0006, "600 K": 0.14, "900 K": 1.1}, "undoped_conductivity_over_relaxation_time_by_axis_1e18_per_ohm_m_s": {"best conducting": {"300 K": 0.0007, "600 K": 0.18, "900 K": 1.5}, "second": {"300 K": 0.00066, "600 K": 0.15, "900 K": 1.2}, "third": {"300 K": 0.00042, "600 K": 0.094, "900 K": 0.71}}, "undoped_carriers_of_each_sign_per_cm3": {"300 K": 7500000000000000.0, "600 K": 2.1e+18, "900 K": 2.1e+19}, "fermi_level_below_the_valence_band_top_eV": {"300 K": [-0.1, -0.04, 0.03, 0.14], "600 K": [-0.23, -0.16, -0.04, 0.1], "900 K": [-0.27, -0.25, -0.14, 0.05]}, "conductivity_mass_in_electron_masses": {"300 K": [0.74, 0.75, 0.79, 1.2], "600 K": [1.1, 1.1, 1.2, 1.5], "900 K": [1.7, 1.7, 1.7, 2.1]}, "seebeck_mass_in_electron_masses": {"300 K": [1.8, 1.9, 2.0, 2.9], "600 K": [2.4, 2.4, 2.4, 2.7], "900 K": [2.6, 2.6, 2.6, 2.6]}, "highest_power_factor_over_relaxation_time_1e10_W_per_m_K2_s": {"300 K": 17, "600 K": 36, "900 K": 41}, "doping_at_that_power_factor_per_cm3": {"300 K": 1e+21, "600 K": 7e+20, "900 K": 9e+20}, "seebeck_coefficient_at_that_power_factor_microvolt_per_K": {"300 K": 84, "600 K": 162, "900 K": 180}, "with_a_coefficient_of_at_least_100_microvolt_per_K": {"highest_power_factor_over_relaxation_time_1e10_W_per_m_K2_s": {"300 K": 16}, "doping_at_that_power_factor_per_cm3": {"300 K": 6e+20}, "seebeck_coefficient_at_that_power_factor_microvolt_per_K": {"300 K": 101}}, "gap_of_these_bands_eV": 0.45}, "ground_state": {"method": "r²SCAN", "program": "dft", "energy_above_hull_meV_per_atom": 0, "magnetic_order": "none"}, "notes_on_the_results": {"notes": ["The undoped crystal's own electrons and holes change the coefficient by 10 μV/K or more up to 10¹⁹ per cm³ at 600 K and up to 10²⁰ at 900 K, and the second set's often at heavier doping and lower temperature too. Those values, of which some even have their sign reversed, hang on the gap, and on giving electrons and holes the same relaxation time. r²SCAN usually makes a gap too narrow. HSE06 gives these bands a gap of 0.80 eV.", "The bands have a gap of 0.45 eV, against a gap of 0.50 eV without spin–orbit coupling.", "Within 0.3 eV of their top, the valence bands have maxima at a point near k = (0.5, 0, −0.25) (2 valleys), at a point near k = (0.37, 0.5, −0.57) (2 valleys, 0.01 eV lower), at the zone-boundary point k = (0.5, 0, 0) (one valley, 0.04 eV lower), at a point near k = (0.37, 0.5, −0.58) (2 valleys, 0.13 eV lower) and further off at other points. Here k is in the reciprocal axes of the conventional cell. Valleys with a barrier of under 15 meV between them count as one.", "The highest power factor is sought among the dopings of 10¹⁷ to 10²¹ per cm³ that give the coefficient the carriers' own sign, and leave the Fermi level within 0.5 eV of the gap. At 300 K its coefficient is under 100 μV/K in size, so the carriers' own conduction of heat would leave a poor thermoelectric."]}, "run_times": {"this_property": ["r²SCAN+SOC single point with band energies, 5 runs (12 atoms, 72 k-points): from 32 s (bands at 52 k-points) to 63 s (bands at 130 k-points) on 16 vCPUs (AMD EPYC), summing to 4.3 min.", "BoltzTraP2, band interpolation and Boltzmann transport (12 atoms, 13 bands, 508 irreducible k-points): 6 s on 4 vCPUs (Intel Xeon).", "BoltzTraP2, band interpolation and search for valleys (12 atoms, 13 bands, 508 irreducible k-points): 4 s on 4 vCPUs (Intel Xeon).", "Together these used 70 vCPU-minutes."]}}